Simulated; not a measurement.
{"formula": "Fe3Cr12S20", "space_group": "P-1", "property": "Bader charges", "method": {"name": "r²SCAN, with Bader's analysis of the density", "program": "our DFT code", "known_error": "In our tests on over 100 crystals, our DFT code's and VASP's mean charges of an element differed by 0.01 e in the median, and by about 0.3 e at most, in perchlorates, where our DFT code's match a calculation with all the electrons."}, "notes": ["Sites are numbered by element in the order of the structure's list, and are given only where an element's atoms differ by 0.05 e or more.", "A Bader charge is not an oxidation state: in a salt it's usually smaller, and in an alloy it also counts how the atoms share the space.", "Our own script averages the atoms' charges, and gives any maximum of the density on a bond between two like atoms of a non-metal or metalloid to those atoms.", "Electrons between the atoms, as in an electride, count as an atom's unless the density has a maximum there.", "The remaining notes are on the crystal's structure and ground state.", "Without a U, r²SCAN can turn an insulating sulfide or selenide with moments into a metal, as r²SCAN did GaV₄S₈ in our tests, though most such metals had no gap in HSE06 either.", "r²SCAN can give a metal moments that are too large, or that the real one lacks, and can choose the wrong order.", "r²SCAN's large moments on Cr made several metals' volumes over 5% too large in our tests.", "r²SCAN puts the magnetic metals Cr, Fe and Co too low in energy beside many of their compounds, so this crystal's energy above the hull may be too high."], "caution": "The crystal's structure or ground state is in some doubt; see the notes after the results.", "values": {"mean_charges_e": {"Fe": 1.11, "Cr": 1.37, "S": -0.99}, "charges_of_unlike_sites_e": {"S1": -0.93, "S2": -1.04, "S3": -1.04, "S4": -0.93, "S5": -0.94, "S6": -1.04, "S7": -1.04, "S8": -0.93, "S9": -0.93, "S10": -1.04}, "mean_basin_volumes_Å3": {"Fe": 10.6, "Cr": 9.7, "S": 22.2}}, "structure": {"cell": {"a": 8.233, "b": 8.274, "c": 9.186, "alpha": 76.9, "beta": 76.46, "gamma": 86.72}, "sites": [["Fe", "1a", 0, 0, 0], ["Fe", "2i", 0.3984, 0.3976, 0.3982], ["Cr", "2i", 0.06, 0.5295, 0.8059], ["Cr", "2i", 0.1449, 0.6655, 0.3925], ["Cr", "2i", 0.2002, 0.1997, 0.2001], ["Cr", "2i", 0.256, 0.7349, 0.0105], ["Cr", "2i", 0.3451, 0.8655, 0.5928], ["Cr", "2i", 0.4607, 0.9276, 0.2079], ["S", "2i", 0.001, 0.2558, 0.8053], ["S", "2i", 0.1012, 0.3684, 0.3954], ["S", "2i", 0.0975, 0.828, 0.804], ["S", "2i", 0.2016, 0.9421, 0.3925], ["S", "2i", 0.1999, 0.458, 1.0085], ["S", "2i", 0.3022, 0.5707, 0.5957], ["S", "2i", 0.2971, 0.0322, 0.0064], ["S", "2i", 0.3976, 0.1427, 0.5927], ["S", "2i", 0.4011, 0.6547, 0.2072], ["S", "2i", 0.5024, 0.7726, 0.7981]], "relaxed_in": "r²SCAN", "starting_structure": "a calculated one from the Materials Project"}, "ground_state": {"method": "r²SCAN", "program": "our DFT code", "energy_above_hull_meV_per_atom": 19, "magnetic_order": "ferrimagnetic", "kind_of_order_is_decided_in_this_method": false}, "notes_on_the_results": {"notes": ["The remaining notes are on the crystal's structure and ground state.", "The magnetic order is undecided, since the lowest states are too close to rank with confidence."]}, "run_times": {"this_property": ["Our DFT code, r²SCAN single point with Bader charges (35 atoms, 144 k-points, spin-polarised): 5.3 min on 16 vCPUs (AMD EPYC)."]}}